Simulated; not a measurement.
{"formula": "GaSbS3", "space_group": "P2_1/c", "property": "relaxed structure and formation energy", "method": {"name": "r²SCAN+rVV10", "program": "dft", "known_error": "On crystals of molecules or chains in our tests, it missed measured formation enthalpies by 0.07 eV per atom and volumes by 3% on average. Its competing phases and elements may have used any of our builds. Put on one zero, their energies agreed within 0.13 meV per atom in nine of ten, but about one magnetic run in fifty ended in another state."}, "notes": ["A learned potential took the relaxation's first steps, and DFT finished it. No distortion of lower symmetry was looked for, except any that an order of spins or orbitals brings, so the crystal may be unstable against one.", "The values with spin–orbit coupling rest on a further run, with no atom moved. All the others leave it out.", "The hull is built from a list of measured and predicted phases of these elements, in the same method. Most of those were relaxed by a learned potential and then loosely by DFT, which in a few left the potential's cell as it was.", "A label such as S1 counts that element's sites, in the structure's order.", "The gap in r²SCAN+rVV10 is typically 20 to 30% too narrow, by our tests."], "values": {"formation_energy_eV_per_atom": -0.489, "energy_above_hull_meV_per_atom": 79, "cohesive_energy_eV_per_atom": 3.5, "band_gap_eV": 2.14, "gap_is_direct": false, "least_direct_gap_eV": 2.18, "density_g_per_cm3": 3.94, "volume_Å3_per_atom": 24.22, "magnetic_order": "none", "formation_energy_with_spin_orbit_eV_per_atom": -0.484, "band_gap_with_spin_orbit_eV": 2.12, "least_direct_gap_with_spin_orbit_eV": 2.17, "dimensions_of_bonding": 1, "is_polar": false, "nearest_neighbours_Å": {"Ga–S": 2.29, "Sb–S": 2.46}, "neighbours": {"Ga": "5 S at 2.29 to 2.57 Å [GaS₅ square pyramid]", "Sb": "5 S (3 at 2.46 to 2.55 and 2 at 3.10 to 3.21 Å) [distorted SbS₃ trigonal pyramid; 1 more S at 3.43 Å]", "S1": "2 Ga at 2.31 and 2.57 Å and 1 Sb at 2.54 Å", "S2": "2 Ga at 2.38 and 2.46 Å and 2 Sb at 2.55 and 3.21 Å", "S3": "1 Ga at 2.29 Å and 2 Sb at 2.46 and 3.10 Å"}, "shortest_distances_of_other_pairs_Å": {"Ga–Ga": 3.31, "Ga–Sb": 3.48}, "lowest_mixture_of_other_formulas": [{"formula": "Ga2S3", "space_group": "Cc", "share_of_atoms": 0.5, "formation_energy_eV_per_atom": -0.816, "structure_is_from": "the Materials Project"}, {"formula": "Sb2S3", "space_group": "Pnma", "share_of_atoms": 0.5, "formation_energy_eV_per_atom": -0.319, "structure_is_from": "the Materials Project"}], "energy_above_that_mixture_meV_per_atom": 79}, "structure": {"cell": {"a": 8.547, "b": 6.133, "c": 10.462, "beta": 117.97}, "sites": [["Ga", "4e", 0.0899, 0.2412, 0.0622], ["Sb", "4e", 0.2882, 0.7271, 0.7732], ["S", "4e", 0.0252, 0.0754, 0.8446], ["S", "4e", 0.195, 0.5977, 0.0273], ["S", "4e", 0.367, 0.1452, 0.2378]], "relaxed_in": "r²SCAN+rVV10", "before_relaxation": {"source": "a calculated one from the Alexandria database", "space_group": "P2_1/c", "cell": {"a": 8.66, "b": 6.244, "c": 10.997, "beta": 116.88}, "sites": [["Ga", "4e", 0.0915, 0.2437, 0.0551], ["Sb", "4e", 0.2752, 0.7213, 0.7562], ["S", "4e", 0.0298, 0.072, 0.8508], ["S", "4e", 0.192, 0.6016, 0.0236], ["S", "4e", 0.3604, 0.1432, 0.2231]]}}, "notes_on_the_results": {"notes": ["Through its 5 S, Ga shares edges with 2 Ga and 2 Sb, and corners with 4 Sb. Through its 5 S, Sb shares edges with 2 Ga, and corners with 4 Ga and 4 Sb (Sb–S–Sb 125 to 131°).", "The strongest bonds, judged by their lengths, form chains, and the shortest contact between those is Sb–S at 3.10 Å.", "The formation energy is relative to α-Ga, rhombohedral Sb and orthorhombic S₈.", "Another structure of this formula, one built by analogy with a form of InSbS₃, in space group Pnma, lies 45 meV per atom below the crystal. That structure has a formation energy of −0.534 eV per atom and 22.7 Å³ per atom, and is listed with 20 atoms in its primitive cell. On its own mesh of k-points, that structure's gap is 1.6 eV in r²SCAN+rVV10.", "No moments survive from a start with parallel spins.", "The band gap is indirect, from a point near k = (0.07, 0.01, −0.19) to a point near k = (0.5, 0.44, 0). The least direct gap lies at a point near k = (0.12, 0.02, −0.24). Here k is in the reciprocal axes of the conventional cell."]}, "run_times": {"relaxation_and_ground_state": ["The learned potential PET-MAD, first guess at the structure, which DFT may not use (20 atoms): 12 s on 4 vCPUs (AMD EPYC).", "r²SCAN+rVV10 single point (20 atoms, 24 k-points, spin-polarised): 9 s on 16 vCPUs (AMD EPYC).", "r²SCAN+rVV10 single point (20 atoms, 18 k-points): 12 s on 4 vCPUs (AMD EPYC).", "r²SCAN+rVV10 relaxation, 2 runs (20 atoms): 11 s (24 k-points, 10 steps) and 14 s (90 k-points, 2 steps) on 16 vCPUs (AMD EPYC).", "r²SCAN+rVV10 single point with band energies, 3 runs (20 atoms, 24 k-points): from 12 s (bands at 62 k-points) to 17 s (bands at 87 k-points) on 16 vCPUs (AMD EPYC), summing to 42 s.", "r²SCAN+rVV10+SOC single point with band energies (20 atoms, 18 k-points, bands at 17 k-points): 19 s on 16 vCPUs (AMD EPYC).", "Together these used 27 vCPU-minutes."]}}